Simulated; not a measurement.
{"step": "CH3C(CH3)NCCH3* → CH3C(CH2)NCCH3* + H*", "face": "CoSi₂(111)", "about": "Part of a network of reactions for the thermal atomic layer deposition of CoSi2 on itself. The slab was cut from the crystal at rev-vdW-DF2's lattice (a = 5.349 Å), and is 10.7 Å thick, with its lowest 50% of atoms held and Si outermost. In rev-vdW-DF2 it had the lowest surface energy of 18 endings of 9 low-index faces that aren't polar, each in its smallest cell, at chemical potentials midway between those of the film's equilibria with its two neighbouring solids. In rev-vdW-DF2's tests of this slab with Cl, CO and an adatom, a finer k-mesh than the energies' moved an energy of adsorption by up to 0.02 eV (1.6%), a wider cell (where the site was the same) by 0.01 eV (1.2%), and more held layers by 0.09 eV (7.5%), where the percentages are of those energies' mean size.", "method": "Plane-wave PAW DFT in our DFT code. rev-vdW-DF2 made the structures and vibrations, from starts that learned potentials proposed, and r²SCAN+rVV10, optB88-vdW and RPBE are single points on those structures. optB88-vdW is close kin to rev-vdW-DF2, so their agreement shows little, and RPBE has no dispersion, so it binds large fragments too weakly. A star marks what is adsorbed. Each fragment is alone in its cell on a clean face, where a film that grows is crowded and rough. Energies are electronic, with no zero-point energy unless they say so. The slab is Co36Si72, with its lowest 54 atoms held, in a cell of 1.12 nm² by 27.5 Å, with a dipole correction. Its k-mesh is 2×2 shifted for structures and 3×3 shifted for energies, which are extrapolated from a Gaussian smearing of 0.2 eV. Each energy had a search for lower electronic states. rev-vdW-DF2's also tested for a magnet, and the other methods have spin only where it found one. Wavenumbers are with the slab held still, so by the reduced mass the stretch of a bond to one of its atoms is too low, by up to about half where that atom is much the lighter. Reactants and products are each at their lowest found, and apart, from runs that aren't among those timed here. Atoms count as bonded within 1.22 times the sum of their covalent radii plus 0.1 Å, and hollows of different stacking aren't told apart.", "search": "The learned potential PET-MAD began 18 scans and 40 guesses with the bonds half made, and refined the lowest, which it also tried at 24 other places. Another learned potential climbed from 32 copies of the lowest tops. DFT tried 4 of the lowest paths, and a lower one may exist. Moves between sites and conformers are taken to be faster than the step. One calculator jumped between all these structures, which is the likely cause of any warning on its trajectory's energy.", "known_errors": ["Against 15 barriers of small molecules on Ru, Rh, Ir and NiAl, derived from measurements (three are those of functionals that match molecular beams, one of them RPBE), the mean absolute error was 0.41 eV (46% of the mean size) in rev-vdW-DF2, 0.50 (55%) in r²SCAN+rVV10, 0.35 (39%) in optB88-vdW and 0.16 (18%) in RPBE. On average rev-vdW-DF2 put the 7 from the gas 0.56 eV (77%) too low, the 5 splittings on the surface 0.29 eV (31%) too low and the 3 recombinations 0.28 eV (22%) too high. In rev-vdW-DF2, 29 differences between them of over 0.2 eV (0.87 on average) were 58% off, and 86% had the right sign. So rev-vdW-DF2 missed our pass mark (0.2 eV and 25%, with differences under 50% off and 85% right in sign). RPBE met it. Trends between faces are barely tested. No measured case had a halogen, a precursor or a large ligand, or was on Mo or a silicide.", "A random 162 steps were searched again on PET-MAD alone, about three times as hard and from another seed. In rev-vdW-DF2 its top was over 0.1 eV lower (about 14% of a typical barrier) in 24, and that much higher in 11. Only 10 of the lower ones were converged saddles that lead to the products, and those were at most 0.5 eV lower.", "As a test of the program alone, VASP made r²SCAN+rVV10 single points on the same structures for 1099 steps of smaller fragments without spin. Its barriers differed from our DFT code's by a mean 0.004 eV (0.6% of their mean size), and by at most 0.03."], "outcome": "The top is a saddle that was converged on DFT's forces, with a negative curvature along its mode. DFT relaxations from its two sides gave the structures before and after it. Those could stop at 0.05 eV/Å, so either may be a shelf and no true minimum.", "top_above_the_reactants_eV": {"rev-vdW-DF2": 0.87, "r²SCAN+rVV10": 0.92, "optB88-vdW": 0.93, "RPBE": 1.0, "range": "0.13 eV, 14% of their mean size (0.06 eV without RPBE)"}, "reaction_energy_eV": {"rev-vdW-DF2": 0.18, "r²SCAN+rVV10": 0.03, "optB88-vdW": 0.2, "RPBE": 0.05, "range": "0.17 eV, 148% of their mean size (0.17 eV without RPBE)", "signs": "too near zero to tell"}, "rates": {"about": "By transition-state theory, at kT/h over the highest in free energy of the top and the two sides, with no tunnelling, diffusion or count of equivalent paths. Where two fragments meet, a constant is per site, and is to be multiplied by both coverages. The adsorbate's atoms vibrate harmonically on a rigid slab, with imaginary modes and those under 50 cm⁻¹ raised to that, which understates the entropy of what is loosely bound.", "°C": [200, 300, 400], "forward": {"rev-vdW-DF2_zero_point_change_to_the_top_eV": -0.2, "rev-vdW-DF2_prefactor_over_the_top_at_300_°C_per_s": "2.2e+12", "log10_rate_constant_per_s": {"rev-vdW-DF2": [5.2, 6.5, 7.4], "r²SCAN+rVV10": [4.7, 6.1, 7.1], "optB88-vdW": [4.6, 6.0, 7.0], "RPBE": [3.8, 5.3, 6.4], "range": [1.4, 1.2, 1.0], "range_without_RPBE": [0.6, 0.5, 0.4]}}, "backward": {"rev-vdW-DF2_zero_point_change_to_the_top_eV": -0.08, "rev-vdW-DF2_prefactor_over_the_top_at_300_°C_per_s": "5.5e+11", "log10_rate_constant_per_s": {"rev-vdW-DF2": [5.2, 6.3, 7.2], "r²SCAN+rVV10": [3.2, 4.7, 5.7], "optB88-vdW": [4.8, 6.0, 6.9], "RPBE": [2.4, 4.1, 5.3], "range": [2.8, 2.2, 1.9], "range_without_RPBE": [2.0, 1.6, 1.5]}}}, "in_rev-vdW-DF2": {"apart": {"CH3C(CH3)NCCH3*": "C to 1 Co and 1 Si; N to 1 Si", "CH3C(CH2)NCCH3*": "N to 1 Si; C to 1 Co", "H*": "H to 1 Co and 1 Si"}, "along_the_path": {"before": {"eV_against_the_top_on_the_structures_mesh": -0.86, "parting_C12–H14_Å": 1.11, "bonded": "C to 1 Co and 1 Si; N to 1 Si"}, "top": {"eV_against_the_top_on_the_structures_mesh": 0.0, "parting_C12–H14_Å": 1.65, "bonded": "C to 1 Co and 1 Si; N to 1 Si; H to 1 Co"}, "after": {"eV_against_the_top_on_the_structures_mesh": -0.7, "parting_C12–H14_Å": 3.85, "bonded": "C to 1 Co; N to 1 Si; H to 1 Co and 1 Si"}}, "at_the_top": {"bonds_to_the_slab_Å": {"C5–Si(s)": [1.97], "C5–Co(s)": [2.05], "N6–Si(s)": [1.82], "H14–Co(s)": [1.76]}, "own_bonds_Å": {"C1–C5": 1.52, "C5–N6": 1.44, "N6–C7": 1.36, "C7–C8": 1.5, "C7–C12": 1.39}, "bader_charge_e": -1.28, "bader_charges_e": {"C1": 0.02, "C5": -0.35, "N6": -1.41, "C7": 0.44, "C8": 0.02, "C12": -0.1}, "work_function_eV": {"clean": 5.15, "with_it": 4.37}, "d_band_centre_of_the_bonded_atoms_when_clean_eV": -1.26, "largest_move_of_a_slab_atom_Å": 0.18, "wavenumbers_cm-1": "986i 78 104 150 163 179 228 247 270 280 303 386 452 469 521 564 675 715 834 865 907 978 985 998 1012 1024 1072 1145 1329 1342 1351 1366 1406 1420 1431 1435 1493 2904 2933 2960 2990 2995 3021 3024 3118", "structure_Å": "C1 0.00 0.00 2.41; H2 0.65 0.01 3.30; H3 -0.12 -1.05 2.10; H4 -0.99 0.39 2.72; C5 0.57 0.83 1.28; N6 0.64 2.24 1.57; C7 1.29 2.88 2.58; C8 2.29 2.15 3.41; H9 2.75 1.32 2.85; H10 3.09 2.83 3.73; H11 1.83 1.73 4.32; C12 1.18 4.27 2.60; H13 0.24 4.75 2.30; H14 1.74 4.54 1.07; H15 1.80 4.84 3.30; Co(s) -0.07 0.87 -0.66; Si(s) 1.92 -0.07 0.17; Si(s) 0.06 3.08 0.05; Co(s) 1.92 4.27 -0.66"}}, "run_times": ["a search for a fragment's poses with the learned potential PET-MAD (123 atoms): 869 s on 16 vCPUs (AMD EPYC).", "a search for a step's saddles with the learned potential PET-MAD (123 atoms): 1,477 s on 16 vCPUs (Intel Xeon).", "rev-vdW-DF2 search for a saddle and its ends in our DFT code, with the learned potential PET-MAD choosing the steps, 2 runs (123 atoms): 701 to 2,497 s each on 16 vCPUs (Intel Xeon).", "rev-vdW-DF2 relaxation of a slab in our DFT code (108 atoms): 32 s on 16 vCPUs (AMD EPYC).", "rev-vdW-DF2 single point on a slab in our DFT code, with a search for lower electronic states, 3 runs (108 to 123 atoms): 19 to 274 s each on 16 vCPUs (AMD EPYC).", "r²SCAN+rVV10 single point on a slab in our DFT code, with a search for lower electronic states, 2 runs (108 to 123 atoms): 115 to 560 s each on 16 vCPUs (AMD EPYC, Intel Xeon).", "optB88-vdW single point on a slab in our DFT code, with a search for lower electronic states, 2 runs (108 to 123 atoms): 45 to 55 s each on 16 vCPUs (AMD EPYC).", "RPBE single point on a slab in our DFT code, with a search for lower electronic states, 2 runs (108 to 123 atoms): 34 to 56 s each on 16 vCPUs (AMD EPYC, Intel Xeon).", "searches for saddles and their ends with a learned potential, and not DFT (123 atoms): 28 s on one shared H100.", "rev-vdW-DF2 force constants of an adsorbate by finite differences in our DFT code, 3 runs (123 atoms): 431 to 1,361 s each on 16 vCPUs (AMD EPYC, Intel Xeon)."]}